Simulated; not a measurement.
{"fragment": "CH4", "formula": "CH4", "covered_by": "CH3*, 8 in the cell, or 7.4 a nm²", "face": "RuAl(100)", "about": "Part of a network of reactions for the thermal atomic layer deposition of RuAl on itself. The slab was cut from the crystal at rev-vdW-DF2's lattice (a = 2.993 Å), and is 8.8 Å thick, with its lowest 57% of atoms held and Al outermost. In rev-vdW-DF2 it had the lowest surface energy of 8 endings of 5 low-index faces that aren't polar, each in its smallest cell, at chemical potentials midway between those of the film's equilibria with its two neighbouring solids. In rev-vdW-DF2's tests of this slab with Cl, CO and an adatom, a finer k-mesh than the energies' moved an energy of adsorption by up to 0.02 eV (0.9%), a wider cell (where the site was the same) by 0.02 eV (0.9%), and more held layers by 0.02 eV (1.2%), where the percentages are of those energies' mean size.", "method": "Plane-wave PAW DFT in our DFT code. rev-vdW-DF2 made the structures and vibrations, from starts that learned potentials proposed, and r²SCAN+rVV10, optB88-vdW and RPBE are single points on those structures. optB88-vdW is close kin to rev-vdW-DF2, so their agreement shows little. RPBE has no dispersion, so it binds large fragments too weakly, to the slab and to each other. A star marks what is adsorbed. Energies are electronic, with no zero-point energy unless they say so. PET-MAD ran with D3 dispersion. The slab is Al48Ru36, with its lowest 48 atoms held, in a cell of 1.07 nm² by 27.5 Å, with a dipole correction. Its k-mesh is 2×2 shifted for structures and 3×3 for energies, which are extrapolated from a Gaussian smearing of 0.2 eV. Each energy had a search for lower electronic states. rev-vdW-DF2's also tested for a magnet, and the other methods have spin only where it found one. In a bond or a structure the slab's atoms are marked (s) and the layer's (l), and z is from the slab's highest atom under the layer alone. Atoms count as bonded within 1.22 times the sum of their covalent radii plus 0.1 Å, and hollows of different stacking aren't told apart. Wavenumbers are with the slab held still, so by the reduced mass the stretch of a bond to one of its atoms is too low, by up to about half where that atom is much the lighter. The layer is held still too, so the stretch of a heavy atom's bond to one of its light atoms can be several times too low. The layer's copies are spectators, and whatever the equation names is added to them. Every structure has that same count, which stay whole on the slab but are arranged anew, and its energy is taken against the layer alone, as its own search arranged it, which needn't be the lowest way. What is added can squeeze the spectators into the rest of a small cell, which can cost more than on a wide face at this coverage. Only a metal atom that is added, bare or in a complex, may bond to spectators, and not if one of its ligands is their like. Any other bond to one counts as another species, and so as another step. Whether such a layer would form, or last at a process's temperature, isn't tested here.", "the_layer_alone_in_rev-vdW-DF2": {"copies_by_their_bonds": {"C to 1 Al": 8}}, "known_errors": ["Against 9 binding energies of H, O and small molecules on Ru, Rh and Ir, derived from measurements, the mean absolute error was 0.33 eV (29% of the mean size) in rev-vdW-DF2, 0.49 (43%) in r²SCAN+rVV10, 0.33 (29%) in optB88-vdW and 0.29 (25%) in RPBE. In rev-vdW-DF2, all of them were too strong. RPBE's error is mostly that of NH₃ and two alkanes, which it binds too weakly or not at all. In rev-vdW-DF2, 7 differences between them of over 0.2 eV (0.61 on average) were 25% off, and 100% had the right sign. So rev-vdW-DF2 missed our pass mark (0.2 eV and 25%, with differences under 50% off and 85% right in sign). Trends between faces are barely tested. No measured case had a halogen, a precursor or a large ligand, or was on Mo or a compound.", "That check is of clean faces. Among spectators only two values were checked, water's binding among O on Ru and CO's barrier to burning among O on Rh (with 0.44 of a layer, against the measured 0.5), and the mean absolute error was 0.18 eV (20% of the mean size) in rev-vdW-DF2, 0.33 (37%) in r²SCAN+rVV10, 0.18 (21%) in optB88-vdW and 0.27 (30%) in RPBE. These are too few for a pass.", "A lower arrangement may exist. A fragment that is no step's reactant has seldom had such a start.", "Of 161 random states and tops on covered faces, a search twice as long from another seed found one lower by over 0.1 eV for 29 (18%), by 1.12 eV at most, and only a higher one for 25. It found one for 1 of the 2 that had none.", "In 14 random cases with no spin in the narrower cells, VASP's r²SCAN+rVV10 gave the saddles' heights over their two ends within 0.008 eV of this program's on average (1.0% of their mean size), and 0.04 eV at worst."], "search": "The learned potential PET-MAD relaxed 68 starts, and then 32 changes to the lowest. Another learned potential relaxed the lowest again. DFT relaxed 5 of the proposed structures.", "reaction": "CH4(g) → CH4*", "its_energy_eV": {"covered": {"rev-vdW-DF2": -0.12, "r²SCAN+rVV10": -0.12, "optB88-vdW": -0.16, "RPBE": 0.04, "range": "0.20 eV, 182% of their mean size (0.04 eV without RPBE)", "signs": "differ, but only by RPBE's"}, "clean": {"rev-vdW-DF2": -0.12, "r²SCAN+rVV10": -0.13, "optB88-vdW": -0.15, "RPBE": 0.04}}, "rise_from_the_clean_face_eV": {"rev-vdW-DF2": 0.0, "r²SCAN+rVV10": 0.01, "optB88-vdW": -0.02, "RPBE": 0.0, "range": "0.03 eV, of values near zero (0.03 eV without RPBE)", "signs": "too near zero to tell"}, "in_rev-vdW-DF2": {"bonded": "it lies clear of the slab", "bonded_on_the_clean_face": "no bond to the slab", "bonds_to_the_slab_Å": "none, and the nearest contact is 5.00 Å", "own_bonds_Å": {"C1–H2": 1.1, "C1–H3": 1.1, "C1–H4": 1.1, "C1–H5": 1.1}, "bader_charge_e": -0.01, "bader_charges_e": {"C1": -0.01, "H2": -0.0, "H3": 0.0, "H4": -0.0, "H5": -0.0}, "work_function_eV": {"the_layer_alone": 5.18, "with_it": 5.17}, "wavenumbers_cm-1": "12i 32 60 65 77 99 1290 1292 1293 1509 1510 2947 3053 3056 3060", "to_the_nearest_spectators_Å": ["H2–H(l) 2.66", "H5–H(l) 2.66", "H4–H(l) 2.74"], "structure_Å": "C1 0.00 0.00 5.02; H2 -1.04 0.04 4.69; H3 0.04 0.08 6.12; H4 0.56 0.83 4.58; H5 0.44 -0.95 4.71; H(l) -1.37 1.18 2.31; H(l) 1.59 -0.79 2.31; H(l) 2.03 1.47 2.35"}, "run_times": ["a search for a fragment's layers with the learned potential PET-MAD (140 atoms): 3,608 s on 16 vCPUs (AMD EPYC).", "anneals by molecular dynamics, and relaxations with a learned potential, and not DFT (116 atoms): 127 s on one shared H100.", "relaxations with a learned potential, and not DFT, 2 runs (116 to 121 atoms): 1 to 2 s each on one shared H100.", "rev-vdW-DF2 relaxation of a slab in our DFT code, 10 runs (116 to 121 atoms): 50 to 336 s each on 16 vCPUs (AMD EPYC, Intel Xeon).", "rev-vdW-DF2 single point on a slab in our DFT code, with a search for lower electronic states, 4 runs (116 to 121 atoms): 30 to 799 s each on 16 vCPUs (AMD EPYC, Intel Xeon).", "a search for a fragment's poses with the learned potential PET-MAD (89 atoms): 87 s on 16 vCPUs (AMD EPYC).", "a search for a fragment's poses among spectators with the learned potential PET-MAD (121 atoms): 716 s on 16 vCPUs (Intel Xeon).", "r²SCAN+rVV10 single point on a slab in our DFT code, with a search for lower electronic states, 2 runs (116 to 121 atoms): 159 to 220 s each on 16 vCPUs (AMD EPYC, Intel Xeon).", "optB88-vdW single point on a slab in our DFT code, with a search for lower electronic states, 2 runs (116 to 121 atoms): 42 to 55 s each on 16 vCPUs (AMD EPYC).", "RPBE single point on a slab in our DFT code, with a search for lower electronic states, 2 runs (116 to 121 atoms): 43 to 66 s each on 16 vCPUs (AMD EPYC, Intel Xeon).", "rev-vdW-DF2 force constants of an adsorbate by finite differences in our DFT code (121 atoms): 423 s on 16 vCPUs (AMD EPYC)."]}